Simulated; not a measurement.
{"film": "amorphous In–Ga–Zn oxide (In:Ga:Zn = 5:1:3)", "defect": "an oxygen vacancy", "method": "Plane-wave PAW DFT in VASP 6.6.1, with the potentials In_d, Ga_d_GW, Zn, O and H, at 450 eV, in a periodic amorphous cell of about 72 metal atoms, made self-consistent at the one k-point (¼, ¼, ¼). Each run begins with a rough one in PBEsol, which in a charged cell gives a BRMIX warning, as it starts from neutral atoms. Every run is a single point at a structure that r²SCAN relaxed in our DFT code, in a cell that a learned potential had quenched. A defect's structure is a minimum from a search about one site. It needn't be the lowest there, nor its charge the stable one. The cell has one defect for about 100 O, and a uniform background cancels any charge. Its O are matched to the perfect film's by the least movement, which also names any vacant site, and a distance from the defect is from the nearest of that site and its H. r²SCAN and LAK are meta-GGAs, and HSE06 is a screened hybrid. A quadrupole coupling, as NMR sees it, is C_Q = eQV_zz/h, where V_zz is the largest principal value in size of the electric field gradient at the nucleus, with the atoms at rest and no spin. η is that tensor's asymmetry, from 0 to 1, and near 1 the sign of C_Q means little. Q is 2.85783 for ²H, −25.58 for ¹⁷O, 772 for ¹¹⁵In, 107 for ⁷¹Ga and 122 for ⁶⁷Zn, in mb (Pyykkö, Mol. Phys. 116, 1328, 2018), the last good to 8%. The cores are frozen, so their polarisation is left out. The atoms described are any H, any hydroxyl's O, the nearest metal to any H on metal and, where electrons are trapped, the nearby metal or pair of metals whose spheres gain most s electrons in r²SCAN. Beside an H, those must also match the metals that hold the electrons in our DFT code. If that leaves no O or no metal, the most changed one is added, which is that within 4 Å whose 1s level the defect moves most, up or down. In, Ga and Zn count as bonded to O within 2.65, 2.35 and 2.5 Å, and to H within 2.45, 2.2 and 2.25, and H to O within 1.3.", "film's_making": "The film is modelled by 6 cubic, periodic and stoichiometric cells of 168 atoms, with no surface and no hydrogen of their own. A learned potential cooled each from a melt, at 10 K/ps from 1,900 to 700 K, at no pressure. 2 more of this film's cells were dropped for beginning to crystallise. r²SCAN relaxed the cells to zero pressure, though a cube keeps a shear stress of about 1 GPa, and aged them: it put a vacancy (neutral, and +2) or a proton at each O, or a hydride beside each metal atom, relaxed, undid that and relaxed again, and kept any form that was over 0.04 eV lower with no O–O or metal–metal bond. A wider search can still find lower ones. A sputtered or ALD film isn't made so, and its structure may differ.", "known_errors": "Against PySCF's r²SCAN with all electrons in 11 small molecules, the gradients at In, Ga and Zn were on average 10 to 12% too small with the usual potentials, and 2 to 4% with semicore ones, which free the next s and p shells. With either they were about 4% too small at O, and 3% too large at H. In four cells of amorphous InGaZnO₄, semicore potentials raised In's by 10%, Ga's by 9% and Zn's by 4%. No value here is corrected for that. In five defects' cells with the usual potentials, a cutoff of 600 eV or four k-points moved an element's in r²SCAN by under 1% on average. No larger cell was tried, and no second code has repeated a film.", "lab_check": "Against seven measured couplings of Zn, Ga and O in crystalline oxides and hydroxides, r²SCAN's median miss was 20%, which misses our bar of 15%, LAK's 20% and HSE06's 18%. r²SCAN's were 20 to 26% too small at three Ga, 43% at the one Zn, and up to 17% too large at three O. With semicore potentials, which we tried afterwards, its median miss was 18%. We found none at In or H, or in a film.", "series": "Quadrupole couplings: oxygen vacancies in amorphous In–Ga–Zn oxide (In:Ga:Zn = 5:1:3)", "cell": {"name": "cell 1, site 118", "atoms_with_no_defect": "In40 Ga8 Zn24 O96", "side_Å": 12.89, "film's_density_g/cm³": 6.31}, "charge": "0", "metals_about_the_vacant_site_in_the_perfect_film": "In3Zn", "atoms_within_4_Å_of_the_defect_or_described_below,_by_their_numbers_in_this_cell,_xyz_in_Å": "the vacant site: 0.00 0.00 0.00; Zn 59: -1.34 -0.31 -0.85; In 17: -0.67 1.59 1.07; In 21: 0.89 -1.11 1.73; In 35: 1.92 -0.25 -1.49; O 98: 2.48 -0.23 0.51; O 102: 0.11 0.21 -2.63; O 144: 1.06 0.99 2.38; O 160: -1.76 0.49 2.38; O 138: 1.30 -2.25 -1.50; O 109: -0.87 -2.20 2.00; O 74: 0.66 3.03 0.00; O 100: -2.15 -2.28 -0.87; O 136: -2.80 0.28 -1.97; O 124: -2.41 2.67 0.04; In 23: -2.79 -1.24 2.00; O 80: 2.17 1.95 -2.40; Ga 40: 0.53 1.97 -3.22; In 14: -0.53 -3.33 -1.81; Zn 49: -1.05 3.66 -0.94; In 30: 3.11 1.53 1.90", "about_this_form": ["In r²SCAN this form's highest filled level lies over the conduction edge or within 0.3 eV of it, so in a larger cell the band may take its electrons."], "nuclei": [{"nucleus": "¹⁷O of atom 98", "is": "the most changed O within 4 Å", "neighbours_(and_how_many_O_each_metal_has)": "In at 2.08 Å (5 O), In at 2.16 Å (6 O), In at 2.19 Å (5 O), In at 2.33 Å (6 O)", "from_the_defect_Å": 2.54, "in_the_perfect_film": "In at 2.09 Å (6 O), In at 2.11 Å (6 O), In at 2.24 Å (6 O), In at 2.25 Å (6 O)", "moved_from_there_Å": 0.17, "in_the_perfect_film_in_r²SCAN": {"C_Q_MHz": -1.89, "η": 0.21}, "C_Q_MHz": {"r²SCAN": 2.54, "LAK": -2.39, "HSE06": 2.6}, "η": {"r²SCAN": 0.97, "LAK": 0.99, "HSE06": 1.0}}, {"nucleus": "¹¹⁵In of atom 17", "is": "a metal with a share of the trapped electrons", "neighbours": "O at 2.03, 2.23, 2.25, 2.25 and 2.30 Å; nearest metal Zn at 2.79 Å", "from_the_defect_Å": 2.03, "in_the_perfect_film": "O at 2.02, 2.17, 2.17, 2.19, 2.20 and 2.28 Å; nearest metal Zn at 2.92 Å", "moved_from_there_Å": 0.21, "s_electrons_gained_in_r²SCAN": 0.06, "in_the_perfect_film_in_r²SCAN": {"C_Q_MHz": -159, "η": 0.92}, "C_Q_MHz": {"r²SCAN": -163, "LAK": -157, "HSE06": -168}, "η": {"r²SCAN": 0.62, "LAK": 0.77, "HSE06": 0.71}}, {"nucleus": "⁶⁷Zn of atom 59", "is": "a metal with a share of the trapped electrons", "neighbours": "O at 1.93, 2.13 and 2.35 Å; nearest metal In at 2.79 Å", "from_the_defect_Å": 1.62, "in_the_perfect_film": "O at 1.86, 1.86, 2.05 and 2.32 Å; nearest metal Zn at 2.84 Å", "moved_from_there_Å": 0.27, "s_electrons_gained_in_r²SCAN": 0.05, "in_the_perfect_film_in_r²SCAN": {"C_Q_MHz": 42.4, "η": 0.98}, "C_Q_MHz": {"r²SCAN": -27.2, "LAK": -28.8, "HSE06": -28.6}, "η": {"r²SCAN": 0.96, "LAK": 0.93, "HSE06": 0.91}}], "other_atoms_within_4_Å": {"columns": "the atom (and its neighbours), its distance from the defect in Å, C_Q in MHz in the perfect film in r²SCAN, the same here in r²SCAN, LAK and HSE06, and η here in r²SCAN", "rows": ["In 21 (5 O, was 6 O) 2.24 -164 -213 -211 -226 0.30", "In 35 (5 O, was 6 O) 2.45 102 171 167 176 0.51", "O 102 (InGa2Zn) 2.64 2.99 2.97 2.81 3.12 0.44", "O 144 (In3Zn) 2.79 1.28 -1.80 -1.66 -1.91 0.87", "O 160 (In3) 3.00 4.93 4.67 4.25 4.89 0.22", "O 138 (In3) 3.00 4.23 4.06 3.72 4.42 0.69", "O 109 (In2Zn2) 3.10 -2.31 -3.46 -3.29 -3.63 0.84", "O 74 (In2Zn2) 3.10 2.43 2.21 2.08 2.35 0.90", "O 100 (In2Zn2) 3.25 2.45 2.69 2.55 2.83 0.87", "O 136 (In2Zn2) 3.44 3.41 3.09 2.81 3.33 0.62", "O 124 (In3Zn) 3.60 -2.67 -2.66 -2.52 -2.78 0.46", "In 23 (5 O) 3.65 -330 -349 -348 -370 0.45", "O 80 (In2GaZn) 3.78 1.77 1.58 -1.42 -1.67 0.98", "Ga 40 (4 O) 3.81 13.3 14.0 14.0 14.7 0.70", "In 14 (5 O) 3.83 180 184 182 193 0.17", "Zn 49 (4 O) 3.92 17.3 16.7 17.0 16.9 0.41", "In 30 (6 O) 3.95 219 200 198 209 0.77"]}, "run_times": ["r²SCAN ground state, with core levels and field gradients, in VASP, 2 runs (167 to 168 atoms): 677 to 720 s each on 16 vCPUs (AMD EPYC, Intel Xeon).", "LAK ground state, with core levels and field gradients, in VASP (167 atoms): 584 s on 16 vCPUs (AMD EPYC).", "HSE06 ground state, with core levels and field gradients, in VASP (167 atoms): 3,458 s on 16 vCPUs (AMD EPYC)."]}